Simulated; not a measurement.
{"formula": "Rb5AuBr4", "space_group": "I4/mmm", "property": "spin–orbit splittings at the band edges", "method": {"name": "r²SCAN with spin–orbit coupling", "program": "dft", "known_error": "In our tests on 11 semiconductors with no atom heavier than tellurium, r²SCAN's split-off energies were typically 5% under the measured ones (in Carrier and Wei, arXiv:cond-mat/0403409), while its gaps are usually too narrow, and its spin splittings have had only one test against measurement (Sakano et al., arXiv:1205.3005)."}, "notes": ["The bands, and so the gap, were made self-consistent with spin–orbit coupling, with no atom moved.", "The crystal has an inversion, which with time reversal keeps every level twofold, so no band's spins are split.", "Coordinates of k are in the reciprocal axes of the conventional cell.", "The remaining notes are on the crystal's structure and ground state.", "In our tests on compounds of Rh, Ir, Pd, Pt or Au with oxygen or a halogen, the gap in r²SCAN+rVV10 was typically 30 to 50% narrower than HSE06's, which may itself be too wide."], "values": {"r²SCAN_gap_without_the_coupling_eV": 3.25, "r²SCAN_gap_with_the_coupling_eV": 3.16, "valence_top_at": "zone-boundary point k = (0.5, 0, 0.5)", "conduction_bottom_at": "zone-boundary point k = (0.5, 0, 0.5)", "valence_spin_splitting_meV": 0, "valence_spin_splitting_coefficient_α_eV_Å": 0, "conduction_spin_splitting_meV": 0, "conduction_spin_splitting_coefficient_α_eV_Å": 0}, "structure": {"cell": {"a": 4.842, "c": 34.247}, "sites": [["Rb", "2a", 0, 0, 0], ["Rb", "4e", 0, 0, 0.1999], ["Rb", "4e", 0, 0, 0.3997], ["Au", "2b", 0, 0, 0.5], ["Br", "4e", 0, 0, 0.0999], ["Br", "4e", 0, 0, 0.2999]], "relaxed_in": "r²SCAN+rVV10", "starting_structure": "a calculated one from the Alexandria database"}, "ground_state": {"method": "r²SCAN+rVV10", "program": "dft", "energy_above_hull_meV_per_atom": 27, "magnetic_order": "none"}, "notes_on_the_results": {"notes": ["Without the coupling, neither edge is a threefold level that lies clear of the other bands, so no split-off energy is given."]}, "run_times": {"this_property": ["r²SCAN single point, 2 runs (10 atoms): 5 s (25 k-points) and 9 s (128 k-points) on 4 vCPUs (AMD EPYC).", "r²SCAN single point with band energies, 2 runs (10 atoms, 25 k-points): 7 s (bands at 15 k-points) and 11 s (bands at 31 k-points) on 4 vCPUs.", "r²SCAN+SOC single point with band energies (10 atoms, 25 k-points, with a search for the band edges over many further k-points): 11 s on 16 vCPUs (Intel Xeon).", "Together these used 5.1 vCPU-minutes."]}}